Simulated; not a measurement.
{"formula": "TiAu", "space_group": "Pmma", "property": "orbital make-up of the electronic states", "method": {"name": "r²SCAN, with Löwdin's projections of the states", "program": "our DFT code", "known_error": "In our tests on 61 crystals, our DFT code and VASP agreed within 0.05 eV on a centre and 1 point on a share nine times in ten, but another choice of orbitals often changes a share by 10 to 60% of itself, and typically moves a centre by 0.1 eV, or by 0.3 for an early metal's d and 0.7 for a metal's p."}, "notes": ["Our DFT code projects the states on free atoms' orbitals, made orthogonal by Löwdin's method, and our own script averages over energy, so counts and shares are approximate.", "A shell's centre is the mean energy of the middle 80% of its filled states, over all its element's atoms, and its marks are the means around their 10% and 90% points. Its count includes its share of the bonds, so a formally empty shell has one too.", "Energies are from the Fermi level, and states are counted down to −12 eV, or −17 for Ti 3d. A shell may have gaps between its marks, so its centre is a mean and needn't be a level. Weight in a distant band can pull a mark far out, and the centre too.", "Densities of states are of both spins, and are converged to about 5%, except beside narrow peaks and in dips. Those at the Fermi level are averaged over about 0.1 eV, so beside a steep edge they take in its tail.", "The rest of the states lies in shells that aren't named, such as most elements' outer s, or in no orbital, as between the atoms. Most metals' empty p shells aren't projected on, so their neighbours' counts and shares take in part of that weight.", "These states are calculated without spin–orbit coupling, which would split Au 5d.", "The remaining notes are on the crystal's structure and ground state.", "r²SCAN can give a metal moments that are too large, or that the real one lacks, and can choose the wrong order."], "structure": {"cell": {"a": 4.604, "b": 2.975, "c": 4.924}, "sites": [["Ti", "2e", 0.25, 0, 0.1806], ["Au", "2f", 0.25, 0.5, 0.6762]], "relaxed_in": "r²SCAN", "starting_structure": "a calculated one from the Materials Project"}, "values": {"filled_shells": {"Ti 3d": {"electrons_per_atom": 2.9, "centre_eV": -1.56, "lower_mark_eV": -5.5, "upper_mark_eV": -0.2}, "Au 5d": {"electrons_per_atom": 9.6, "centre_eV": -5.15, "lower_mark_eV": -6.4, "upper_mark_eV": -3.6}}, "states_at_the_fermi_level_per_eV_per_atom": 0.77, "mean_states_per_eV_per_atom_in_ranges_from_the_fermi_level": {"−1.5 to 0 eV": 0.92, "−0.3 to 0 eV": 1.07, "0 to 0.3 eV": 0.49, "0 to 1.5 eV": 0.78}, "shares_at_the_fermi_level_percent": {"Ti 3d": 72, "Au 5d": 7, "the rest": 21}, "states_at_the_fermi_level_per_eV_per_atom_of_its_element": {"Ti 3d": 1.11, "Au 5d": 0.11}}, "ground_state": {"method": "r²SCAN", "program": "our DFT code", "energy_above_hull_meV_per_atom": 0, "magnetic_order": "antiferromagnetic"}, "notes_on_the_results": {"notes": ["Within 1.5 eV of the Fermi level the density of states, per eV and atom and averaged over about 0.1 eV, is highest (1.31) at the upper end of that range. Within 1.5 eV of the Fermi level it is lowest (0.36) at the lower end of that range."]}, "run_times": {"this_property": ["Our DFT code, r²SCAN single point with density of states (8 atoms, 384 k-points, 2,156-point k-mesh for the density of states, spin-polarised): 23 s on 16 vCPUs (AMD EPYC)."]}}